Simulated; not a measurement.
{"material": "amorphous SiO₂/largely crystalline HfO₂ with an oxide layer of 75% Ta and 25% Zr", "family": "dipole layers between amorphous silica and largely crystalline hafnia", "design": {"dopant": "Zr", "codopant": "Ta", "share": 75}, "added_cations_1e14_per_cm2": {"Ta": 5.44, "Zr": 1.81}, "method": "Learned potentials made this structure. NEP89 quenched the two films, and PET-MAD relaxed them, and then, with every mass set to 25 u, melted the middle of the stack at 5000 K, held it at 3200 K for 4.5 ps, cooled it to 1400 K in 9 ps and then to 100 K, and relaxed it. r²SCAN at 500 eV (PAW, Γ point, dipole correction) then relaxed it for up to 12 steps, towards 0.12 eV/Å. Atoms tagged 0 stayed where the potentials put them, and those tagged 2 moved as one body. The undoped stacks' and crystalline oxides' values were calculated beforehand in the DFT code, with the same PAW files. A threshold shift is the vacuum step of a blank, which is the same stack with a layer of HfO₂, less this stack's.", "check_against_measurements": "This method missed its check: for six elements, differences between mean shifts were 0.32 V off, where 0.25 was allowed and predicting no change gives 0.44. That supports a large change's direction, and not its size. The other quantities are unchecked. No measured shift was compared for Zr.", "limits": "There is no silicon channel, gate metal or fixed charge, and the layer was put at the interface by hand. The potentials have no explicit long-range electrostatics. PET-MAD's energies favour large dipoles more than r²SCAN's do, so it probably exaggerates differences between layers. The slab's free faces can set its gap. The melt's height is fixed by an assumed volume for each oxide, which the added thickness mostly repeats.", "note": "This is one small glass. Its step scatters from glass to glass by 0.6 to 1.2 V, depending on the layer, so only the mean of many is a prediction. A state's shares are as the DFT code divides it among the atoms, and another division would give other shares.", "zero_of_the_shifts": "The blank only adds HfO₂ to HfO₂, which should shift nothing, yet its vacuum step lies 0.26 ± 0.05 V from that of the stack with no layer, for an unknown cause. So the zero of these shifts is unsure by about that much, and those from the blank were mostly more negative than the measured ones. This layer's mean shift is negative from the blank and positive from the stack with no layer, so the calculation doesn't show which way it moves a threshold.", "threshold_shift_of_all_cells_V": {"mean": -0.092, "standard_error": 0.071, "cells": 126, "mean_from_the_stack_with_no_layer": 0.18}, "r2SCAN": {"vacuum_step_hafnia_less_silica_eV": -1.529, "slab_gap_eV": 3.634, "highest_filled_state_shares": {"Si": 0.0, "O": 0.95, "Hf": 0.05, "Ta": 0.0, "Zr": 0.0}, "lowest_empty_state_shares": {"Si": 0.01, "O": 0.35, "Hf": 0.03, "Ta": 0.6, "Zr": 0.01}, "threshold_shift_V": -0.446, "largest_force_left_eV_per_angstrom": 0.101, "dopants": {"Ta": {"effective_coordination_number": 4.98, "oxygen_bond_angstrom": 1.932, "share_of_its_oxygens_on_Si": 0.33, "share_of_its_oxygens_on_Hf": 0.38}, "Zr": {"effective_coordination_number": 5.16, "oxygen_bond_angstrom": 2.062, "share_of_its_oxygens_on_Si": 0.11, "share_of_its_oxygens_on_Hf": 0.56}}, "Si_O_Si_bridges": 43, "oxygens_on_one_Si": 10, "O_O_bonds": 0}, "structure_from_the_learned_potentials": {"cell_angstrom": [10.5, 10.5, 30.0], "elements": "Si Si O O O Si O Si Si O O Si O O Si O O O O O O Si O O Si Si Si Si O O O Si O O O O Si O Si O O O O O Si O O O Si O O Si O Si O O Si O O O Si O Si O O O O O Si O Si O O O O Hf O Hf O Hf O O Hf O Hf Hf O O Hf O O O Hf O Hf O Hf O O O Hf O Hf O Hf Hf O Hf O O O O O O O O O O O O Hf O O O O Hf Hf O O Hf O O O Hf Hf Hf O Hf O O Hf O O O Ta Ta Ta O O Zr O O O O O O O Ta O O O O O Ta Ta O O O O Zr O", "tags": "011011000100011110110110101111011001110111111100100100111010000011000100212111112222122221121212211111221112212111212121221212121222212221112211111111111111111111111111111", "positions_angstrom": [[5.265, 9.789, 6.389], [7.613, 5.757, 9.468], [2.59, 7.005, 11.803], [4.364, 3.748, 6.794], [8.68, 5.185, 10.564], [2.679, 4.754, 17.127], [2.082, 4.79, 7.445], [4.171, 7.804, 8.403], [0.012, 1.104, 7.116], [3.336, 9.641, 12.055], [4.382, 6.175, 8.122], [0.307, 8.926, 6.125], [2.952, 1.602, 7.599], [8.445, 0.26, 15.59], [8.031, 8.081, 11.104], [3.597, 1.985, 11.84], [7.142, 7.794, 14.079], [5.263, 8.869, 7.767], [9.962, 2.993, 11.07], [0.044, 10.019, 13.986], [6.665, 4.502, 8.915], [3.737, 8.13, 11.556], [1.754, 2.903, 9.341], [0.81, 10.486, 6.228], [0.041, 0.898, 13.112], [8.231, 9.89, 6.362], [2.381, 5.414, 11.614], [6.131, 8.66, 13.139], [5.67, 3.19, 14.196], [1.3, 0.806, 12.116], [0.596, 0.721, 8.614], [8.579, 7.118, 13.746], [9.169, 0.914, 12.204], [3.448, 6.298, 5.753], [4.139, 8.991, 5.463], [7.019, 9.155, 11.828], [2.786, 0.593, 11.577], [7.565, 2.204, 10.172], [2.056, 1.378, 8.932], [3.236, 4.62, 10.444], [9.121, 8.42, 9.945], [0.215, 2.174, 14.126], [7.005, 6.965, 10.413], [0.284, 4.833, 15.579], [10.132, 4.492, 10.516], [3.166, 4.464, 12.758], [1.498, 8.148, 5.334], [10.365, 4.466, 8.921], [8.589, 2.231, 11.452], [6.758, 9.815, 5.703], [2.825, 8.132, 7.544], [6.279, 3.147, 9.772], [8.307, 6.558, 8.214], [2.994, 7.885, 5.937], [4.062, 8.106, 9.972], [2.814, 0.444, 9.965], [3.916, 3.563, 11.562], [8.932, 0.849, 6.753], [0.788, 5.228, 11.376], [9.318, 9.075, 5.435], [3.603, 5.219, 7.014], [0.397, 2.699, 7.006], [4.455, 2.186, 7.401], [5.073, 0.924, 6.564], [5.484, 3.576, 11.134], [1.979, 6.214, 16.983], [5.297, 2.321, 8.8], [10.45, 8.149, 7.543], [1.056, 3.74, 8.114], [4.983, 7.703, 12.486], [9.045, 8.014, 8.372], [8.076, 9.159, 7.795], [2.12, 5.606, 24.607], [1.976, 7.002, 20.35], [9.115, 5.606, 24.603], [9.382, 8.569, 19.188], [0.763, 8.381, 16.464], [3.699, 5.953, 20.385], [9.598, 7.38, 14.976], [7.397, 0.468, 20.604], [9.109, 2.796, 24.663], [2.114, 0.355, 24.613], [0.366, 1.647, 24.241], [0.37, 0.394, 22.657], [9.254, 3.069, 19.39], [9.122, 9.485, 23.143], [9.12, 0.357, 24.614], [0.366, 3.12, 22.854], [3.868, 6.895, 24.239], [7.407, 9.471, 19.186], [8.919, 6.952, 20.384], [5.617, 8.045, 24.666], [7.243, 5.8, 20.547], [5.613, 0.355, 24.599], [2.214, 8.28, 18.183], [7.375, 0.388, 22.656], [2.118, 4.233, 23.135], [9.051, 4.481, 21.034], [2.18, 4.491, 20.98], [2.184, 1.754, 20.896], [5.689, 2.966, 19.322], [5.568, 9.661, 20.951], [9.113, 4.231, 23.137], [7.353, 5.642, 22.657], [0.299, 5.878, 20.485], [3.819, 0.517, 20.567], [0.338, 4.397, 19.202], [5.61, 4.235, 23.139], [2.12, 2.798, 24.664], [0.656, 9.538, 19.054], [2.118, 8.048, 24.665], [1.698, 3.411, 17.159], [2.164, 9.794, 21.119], [5.702, 1.636, 20.81], [7.372, 8.366, 22.854], [9.064, 1.656, 20.795], [5.613, 5.603, 24.617], [9.249, 9.666, 20.96], [3.855, 0.386, 22.652], [3.336, 4.678, 18.656], [5.618, 9.477, 23.136], [5.61, 2.796, 24.664], [0.14, 7.041, 18.492], [3.868, 8.362, 22.846], [8.866, 5.76, 17.127], [3.862, 1.646, 24.233], [2.036, 3.093, 19.403], [3.864, 3.11, 22.838], [5.49, 4.427, 20.762], [7.367, 6.895, 24.241], [0.37, 8.366, 22.844], [0.372, 5.643, 22.652], [7.36, 3.116, 22.844], [0.535, 0.452, 20.59], [0.37, 6.899, 24.235], [2.119, 9.484, 23.137], [3.872, 5.639, 22.655], [5.426, 8.481, 19.166], [0.443, 1.856, 19.132], [5.825, 1.268, 16.42], [7.363, 1.649, 24.235], [9.122, 8.045, 24.666], [3.891, 2.102, 19.02], [6.603, 6.706, 18.382], [0.015, 2.911, 15.942], [4.79, 2.828, 15.757], [7.071, 5.288, 17.283], [8.614, 3.224, 15.165], [9.045, 7.654, 12.304], [7.353, 0.106, 17.248], [0.485, 0.944, 16.428], [8.957, 9.149, 17.309], [3.728, 4.424, 15.966], [7.759, 3.075, 12.535], [5.807, 3.686, 17.35], [9.353, 2.902, 17.378], [3.544, 1.507, 15.398], [0.015, 6.503, 16.492], [6.658, 5.328, 15.48], [5.405, 9.723, 14.101], [5.828, 9.294, 17.175], [3.741, 9.676, 19.054], [3.124, 9.06, 16.582], [10.158, 9.919, 15.844], [7.461, 4.048, 14.094], [3.91, 7.189, 18.713], [8.431, 5.532, 13.507], [7.329, 1.624, 18.808], [5.569, 6.991, 20.683], [4.484, 10.18, 15.807], [7.49, 4.322, 19.065]]}, "structure_after_r2SCAN": {"cell_angstrom": [10.5, 10.5, 30.0], "elements": "Si Si O O O Si O Si Si O O Si O O Si O O O O O O Si O O Si Si Si Si O O O Si O O O O Si O Si O O O O O Si O O O Si O O Si O Si O O Si O O O Si O Si O O O O O Si O Si O O O O Hf O Hf O Hf O O Hf O Hf Hf O O Hf O O O Hf O Hf O Hf O O O Hf O Hf O Hf Hf O Hf O O O O O O O O O O O O Hf O O O O Hf Hf O O Hf O O O Hf Hf Hf O Hf O O Hf O O O Ta Ta Ta O O Zr O O O O O O O Ta O O O O O Ta Ta O O O O Zr O", "tags": "011011000100011110110110101111011001110111111100100100111010000011000100212111112222122221121212211111221112212111212121221212121222212221112211111111111111111111111111111", "positions_angstrom": [[5.265, 9.789, 6.389], [7.612, 5.745, 9.458], [2.552, 6.965, 11.752], [4.364, 3.748, 6.794], [8.669, 5.158, 10.556], [2.48, 4.334, 17.184], [2.082, 4.79, 7.445], [4.171, 7.804, 8.403], [0.012, 1.104, 7.116], [3.358, 9.6, 12.047], [4.382, 6.175, 8.122], [0.307, 8.926, 6.125], [2.952, 1.602, 7.599], [8.226, -0.216, 15.586], [8.005, 7.988, 11.134], [3.563, 1.959, 11.869], [7.033, 7.572, 14.096], [5.263, 8.869, 7.767], [9.92, 2.955, 11.082], [-0.118, 9.76, 13.927], [6.665, 4.502, 8.915], [3.713, 8.084, 11.54], [1.743, 2.898, 9.342], [0.81, 10.486, 6.228], [-0.04, 0.659, 13.09], [8.231, 9.89, 6.362], [2.373, 5.367, 11.608], [6.085, 8.51, 13.169], [5.546, 2.791, 14.22], [1.309, 0.683, 12.212], [0.596, 0.721, 8.614], [8.444, 6.856, 13.757], [9.194, 0.737, 12.042], [3.448, 6.298, 5.753], [4.139, 8.991, 5.463], [7.017, 9.052, 11.911], [2.774, 0.55, 11.6], [7.563, 2.186, 10.135], [2.056, 1.378, 8.932], [3.236, 4.569, 10.444], [9.088, 8.374, 9.974], [0.024, 1.892, 14.163], [6.963, 6.924, 10.399], [0.085, 4.474, 15.638], [10.113, 4.448, 10.518], [3.176, 4.447, 12.762], [1.498, 8.148, 5.334], [10.365, 4.466, 8.921], [8.585, 2.109, 11.416], [6.758, 9.815, 5.703], [2.825, 8.132, 7.544], [6.282, 3.144, 9.77], [8.307, 6.558, 8.214], [2.994, 7.885, 5.937], [4.052, 8.104, 9.964], [2.787, 0.447, 9.987], [3.913, 3.526, 11.574], [8.932, 0.849, 6.753], [0.781, 5.149, 11.392], [9.318, 9.075, 5.435], [3.603, 5.219, 7.014], [0.397, 2.699, 7.006], [4.455, 2.186, 7.401], [5.073, 0.924, 6.564], [5.488, 3.537, 11.153], [1.81, 5.808, 17.013], [5.297, 2.321, 8.8], [10.45, 8.149, 7.543], [1.056, 3.74, 8.114], [4.941, 7.598, 12.456], [9.045, 8.014, 8.372], [8.076, 9.159, 7.795], [1.925, 5.025, 24.682], [1.752, 6.447, 20.568], [8.921, 5.024, 24.678], [9.204, 8.079, 19.228], [0.621, 8.018, 16.503], [3.47, 5.461, 20.481], [9.466, 7.129, 14.995], [7.218, -0.057, 20.68], [8.914, 2.215, 24.738], [1.92, -0.226, 24.688], [0.172, 1.066, 24.316], [0.176, -0.188, 22.732], [9.055, 2.549, 19.46], [8.927, 8.904, 23.218], [8.926, -0.224, 24.69], [0.171, 2.539, 22.93], [3.673, 6.314, 24.314], [7.224, 8.978, 19.237], [8.722, 6.421, 20.401], [5.422, 7.464, 24.741], [7.048, 5.275, 20.649], [5.418, -0.226, 24.674], [2.057, 7.908, 18.168], [7.18, -0.193, 22.732], [1.924, 3.652, 23.21], [8.845, 3.931, 21.118], [2.009, 3.925, 21.058], [1.989, 1.23, 20.952], [5.523, 2.463, 19.39], [5.367, 9.115, 21.011], [8.918, 3.65, 23.212], [7.159, 5.061, 22.732], [0.082, 5.358, 20.586], [3.63, 0.016, 20.643], [0.134, 3.903, 19.288], [5.416, 3.654, 23.214], [1.925, 2.216, 24.739], [0.474, 9.06, 19.122], [1.923, 7.466, 24.74], [1.479, 3.001, 17.198], [1.987, 9.262, 21.186], [5.524, 1.105, 20.868], [7.177, 7.785, 22.929], [8.88, 1.121, 20.877], [5.418, 5.022, 24.692], [9.061, 9.115, 21.027], [3.661, -0.195, 22.727], [3.102, 4.232, 18.724], [5.424, 8.896, 23.211], [5.415, 2.214, 24.739], [-0.01, 6.589, 18.523], [3.674, 7.781, 22.921], [8.661, 5.452, 17.126], [3.668, 1.065, 24.308], [1.844, 2.596, 19.464], [3.67, 2.529, 22.913], [5.341, 3.881, 20.855], [7.172, 6.314, 24.316], [0.176, 7.785, 22.919], [0.177, 5.062, 22.727], [7.165, 2.534, 22.919], [0.351, -0.067, 20.666], [0.176, 6.318, 24.31], [1.924, 8.902, 23.212], [3.677, 5.058, 22.73], [5.228, 7.998, 19.211], [0.246, 1.361, 19.206], [5.676, 0.877, 16.51], [7.168, 1.068, 24.31], [8.928, 7.464, 24.742], [3.71, 1.643, 19.11], [6.342, 6.278, 18.357], [-0.178, 2.543, 15.998], [4.675, 2.446, 15.802], [6.892, 4.865, 17.329], [8.413, 2.933, 15.248], [8.95, 7.411, 12.33], [7.2, -0.344, 17.306], [0.254, 0.534, 16.394], [8.831, 8.781, 17.374], [3.546, 3.991, 16.038], [7.72, 2.784, 12.584], [5.613, 3.258, 17.436], [9.165, 2.452, 17.435], [3.405, 1.134, 15.471], [-0.152, 6.146, 16.53], [6.416, 4.936, 15.542], [5.338, 9.527, 14.163], [5.652, 8.891, 17.236], [3.566, 9.254, 19.068], [3.0, 8.627, 16.586], [9.96, 9.5, 15.781], [7.294, 3.74, 14.124], [3.648, 6.757, 18.842], [8.232, 5.272, 13.574], [7.184, 1.158, 18.898], [5.387, 6.458, 20.718], [4.337, 9.812, 15.856], [7.326, 3.884, 19.106]]}, "run_times": ["melt and quench of 2 cells with the learned potential PET-MAD, 64 runs (171 atoms): 2,105 to 7,622 s each on 4 vCPUs (AMD EPYC, Intel Xeon).", "r²SCAN relaxation, 127 runs (171 atoms): 131 to 678 s each on 16 vCPUs (AMD EPYC, Intel Xeon).", "HSE06 single point, 4 runs (171 atoms): 549 to 724 s each on 16 vCPUs (AMD EPYC)."]}